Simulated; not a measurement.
{"formula": "La3CrC3", "space_group": "Cmcm", "property": "optical response and colour of a metal", "method": {"name": "r²SCAN", "program": "dft", "known_error": "In our tests on 21 metals, its reflectance near 633 nm missed the measured one by 4 percentage points in the median, but by 19 to 28 in copper, TiN and AuAl₂, and in an earlier test by 38 in VN."}, "notes": ["The spectrum is that of independent particles, without local fields or spin–orbit coupling. The free electrons' damping isn't calculated, but taken as 0.1 eV. The transitions between bands are smeared by 0.1 eV, and their lifetimes, which would smooth peaks and dips, are left out.", "A reflectance is a flat surface's at normal incidence, and the colour is that of its mirror reflection in daylight. They and ε are means over polarisations. The film is free-standing and has that mean ε, and the sunlight is AM1.5G. The sphere is far smaller than the wavelength, and a value for a range is a mean over photon energy.", "r²SCAN misplaces the f levels of La, so the transitions from or to them are unreliable.", "The lowest plasmon is taken as the first energy at which ε₁ rises through zero with an ε₂ under 2, or under 5 if that zero is sharp. The strongest peak of energy loss can lie far higher. Over 8 eV ε₁ often grazes zero, so the plasmon can be many eV wide, and another zero could have counted. Its energy hasn't been tested against measurement.", "The remaining notes are on the crystal's structure and ground state.", "r²SCAN puts the magnetic metals Cr, Fe and Co too low in energy beside many of their compounds, so one that has been made can seem unstable, most of all where that element is among its competing phases."], "values": {"unscreened_plasma_energy_of_free_electrons_eV": 2.45, "least_unscreened_plasma_energy_over_polarisations_eV": 1.78, "polarisation_of_plasmon_and_onset": "along c", "lowest_plasmon_eV": 11.88, "interband_onset_eV": null, "reflectance_percent": {"450 nm": 39, "550 nm": 41, "633 nm": 42, "650 nm": 41}, "permittivity_at_633_nm": {"ε1": 8.2, "ε2": 13}, "interband_ε2": {"0.5 eV": 11, "0.75 eV": 13, "1 eV": 13, "1.25 eV": 14, "1.5 eV": 14, "2 eV": 13, "3 eV": 12, "5 eV": 7.3}, "colour_CIELAB": {"L*": 70, "a*": -1, "b*": 3, "C*": 3}, "sunlight_absorbed_by_an_opaque_piece_percent": 57, "daylight_through_a_10_nm_film_percent": 33, "width_of_hyperbolic_range_eV": 0.06, "absorption_of_a_small_sphere_in_water_um2_per_um3": {"400 to 700 nm": 14, "700 to 1350 nm": 6.0}, "mean_interband_ε2_from_800_to_2500_nm": 13}, "structure": {"cell": {"a": 8.847, "b": 10.781, "c": 5.553}, "sites": [["La", "4c", 0, 0.1135, 0.25], ["La", "8g", 0.2006, 0.38, 0.25], ["Cr", "4c", 0, 0.7008, 0.25], ["C", "4c", 0, 0.873, 0.25], ["C", "8g", 0.1862, 0.6285, 0.25]], "relaxed_in": "r²SCAN", "starting_structure": "a calculated one from the Alexandria database"}, "ground_state": {"method": "r²SCAN", "program": "dft", "energy_above_hull_meV_per_atom": 48, "magnetic_order": "none"}, "notes_on_the_results": {"notes": ["The free electrons' plasma energy is 2.45 eV (1.8 along a, 1.8 along b and 3.4 along c). The plasmon is given for light polarised along c, where the crystal conducts best. That polarisation's ε₁ first rises through zero at 1.02 eV, but with an ε₂ of 13 that is too damped to count as a plasmon. The lowest zero that is sharp, or has little loss, is the plasmon at 11.88 eV.", "Up to 8 eV, the mean ε₂ of the transitions between bands has a local peak of 15 at 1.4 eV. For light polarised along c, the ε₂ of the transitions between bands is already over 1 at 0.3 eV, the lowest energy that is looked at, so no onset is given. A clear window, in which it stays under 1 just above the plasmon, is looked for only where the plasmon lies under 5 eV.", "At 633 nm, depending on the polarisation, it reflects 44% along a, 41% along b and 40% along c, a contrast of 5 points by the unrounded values.", "The absorption of a small sphere of it in water has no strong, clear peak between 0.5 and 5 eV, but rises to 56 μm² per μm³ by 5 eV. The sphere's plasmon needs ε₁ near −3.5 and a small ε₂.", "From 0.55 eV to 0.61 eV the crystal is hyperbolic: ε₁ is negative for one polarisation and positive for another, and in both larger in size than ε₂. The loss matters least at 0.58 eV, where ε is 15 + 18i along a, 14 + 13i along b and −19 + 13i along c. Its lower end is set by the positive ε₁, and just beyond it ε is 13 + 13i along b. Its upper end is set by the positive ε₁, and just beyond it ε is 14 + 14i along b."]}, "run_times": {"this_property": ["r²SCAN single point with independent-particle optics (14 atoms, 240 k-points, 120-point k-mesh for the optics, 220 bands, k·p interpolation between the k-points): 2.6 min on 4 vCPUs (AMD EPYC)."]}}